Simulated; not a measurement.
{"material": "Fd-3m MgAl₂O₄(100) on Fm-3m Al(100)", "what": "A dielectric film's permittivity, and the inverse capacitance of its ideal interface, calculated in r²SCAN+rVV10", "check_against_measurements": "The interface capacitance from this method failed its check against measurements, so it is only an ideal, abrupt interface's and shouldn't be taken for a real device's. On six measured capacitors it did worse than guessing, being about 60 m²/F too low for two of amorphous Al₂O₃, for which sapphire stood in, and from 7 too low to 9 too high for the others. The permittivities were far better than guessing, but also missed the bars that were set beforehand: the static one through a few crystals with soft modes, and the electronic one narrowly.", "cell": {"method": "Both lattices are from r²SCAN+rVV10 in VASP, and the electrode is strained to fit the film. This is the pair's smallest fit, whose faces needn't be those that would grow. The learned potential PET-MAD, with D3's dispersion, relaxed 32 placings and chose the endings and how the two lie. r²SCAN+rVV10 in our DFT code then relaxed the stack to 0.01 eV/Å, within any symmetry that it nearly had, and with the electrode's last 3 Å held where that potential left it. The DFT runs have no spin. It wasn't searched for unstable modes, and nothing tests whether the two would react.", "film": {"bulk_lattice_lengths_A": [8.062, 8.062, 8.062], "atoms": 77, "thickness_between_outer_atoms_A": 22.8, "plane_at_the_interface_before_relaxing": "2 O and 1 Al"}, "electrode": {"bulk_lattice_lengths_A": [3.978, 3.978, 3.978], "atoms": 20, "thickness_between_outer_atoms_A": 8.2, "plane_at_the_interface_before_relaxing": "4 Al", "strain_in_the_plane": "+1.3% and +1.3%"}, "shortest_distance_across": "1.76 Å, from the electrode's Al to the film's O"}, "definitions": "The permittivity is along the film's normal. For a film of thickness t, 1/C per area is t/(ε ε₀) plus this one interface's inverse capacitance, and a capacitor's other interface adds its own. t counts from where the film would begin if all its atoms had the density of its middle, and each Å by which that plane is moved into the film adds 11.29/ε m²/F. A negative value only means that the film acts thinner than t. The added oxide thickness is the same quantity in Å of SiO₂. The electrode's imperfect screening is included. A small part of that, the Fermi level's rise within its bands, was worked out from its levels outside the program. Here t counts from 1.61 Å above the electrode's highest atom. Our DFT code's own output counts t from the input's dielectric_boundary, midway between the two sides, and lacks that small part, so it prints another value.", "with_relaxed_ions": {"method": "r²SCAN+rVV10, on 5×5 k-points with 0.15 eV of Gaussian smearing. A charged sheet over the film draws in 3×10¹² electrons per cm², and the values come from a straight line through the potential's change in the film. The ions relax in its field, at 0 K, with the film free along its normal and in shear but clamped in its plane. Constant forces cancel those that the first relaxation left.", "program": "Our DFT code (PAW, 500 eV)", "known_error": "The permittivity was a median of 4% from measurements at room temperature, on 39 crystals, but four of the five measured above 30 came out 18 to 110% too high. The inverse capacitance failed its check, and in trials on about 40 stacks a thicker film, a tighter relaxation or an electrode's finer k-mesh moved it by up to 0.8 m²/F, but for one that then fell into another structure.", "warnings": ["Some of these results are doubtful; see the notes after them."], "errors_from_the_lines_bend_and_any_leak_alone": {"permittivity": 0.1, "inverse_capacitance_m2_per_F": 0.3}, "static_permittivity": 7.96, "inverse_interface_capacitance_m2_per_F": 0.9, "added_oxide_thickness_A": 0.3, "notes_on_the_results": {"warnings": ["The gate stack's results may be inaccurate because the permittivity varies by 1.5% near the middle of the film. Use a thicker film of one material."]}}, "with_frozen_ions": {"method": "r²SCAN+rVV10, on 5×5 k-points with 0.15 eV of Gaussian smearing. A charged sheet over the film draws in 3×10¹² electrons per cm², and the values come from a straight line through the potential's change in the film. The ions are frozen.", "program": "Our DFT code (PAW, 500 eV)", "known_error": "The permittivity was 5% too high on average, against 36 measured crystals. This inverse capacitance wasn't compared with measurements. A k-mesh twice as fine moved it by up to 0.3 m²/F on ten electrodes. VASP repeated it within 0.5 on five of the six stacks that had a value in both codes.", "errors_from_the_lines_bend_and_any_leak_alone": {"permittivity": 0.004, "inverse_capacitance_m2_per_F": 0.07}, "electronic_permittivity": 2.94, "inverse_interface_capacitance_m2_per_F": 1.7, "added_oxide_thickness_A": 0.6}, "bulk_crystal": {"method": "The dielectric response of the film's bulk crystal in r²SCAN+rVV10, along the film's normal, at 0 K and in a fixed cell", "program": "our DFT code", "known_error": "Against measurements, the electronic value was 5% too high on average (41 crystals). The static one was a median of 5% off (43), but up to 60% too high where a mode is soft, and over three times too high in rutile.", "pressure_at_this_lattice_GPa": 0.7, "static_permittivity": 7.88, "electronic_permittivity": 2.94}, "structure": {"about": "As relaxed above. The first 77 atoms are the film's.", "cell_in_the_plane_A": [[5.7, 0.0], [0.0, 5.7]], "symbols": "O Al O Mg O O Al Al O O Mg O O Al Al O O Mg O O Al Al O O Mg O O Al Al O O Mg O O Al Al O O Mg O O Al Al O O Mg O O Al Al O O Mg O O Al Al O O Mg O O Al Al O O Mg O O Al Al O O Mg O Al O Al Al Al Al Al Al Al Al Al Al Al Al Al Al Al Al Al Al Al Al", "positions_A": "4.15 0.36 38.43; 2.83 1.11 37.81; 1.26 1.74 37.87; 5.62 0.24 37.28; 2.78 3.95 36.19; 2.96 1.51 36.06; 1.35 2.75 36.15; 4.21 2.89 35.82; 5.58 1.57 35.81; 5.65 4.11 36.06; 2.88 5.54 35.03; 4.43 2.91 34.01; 1.25 2.85 34.14; 0.04 4.28 34.00; 5.70 1.42 33.97; 1.30 5.69 33.90; 4.44 5.68 33.87; 2.80 2.83 32.97; 0.02 1.26 32.08; 0.04 4.42 32.07; 4.29 -0.03 31.97; 1.44 -0.02 31.96; 2.86 4.41 31.85; 2.86 1.25 31.85; 0.01 2.84 30.96; 1.59 -0.01 30.05; 4.14 -0.02 30.06; 2.86 1.41 29.94; 2.86 4.26 29.94; 4.13 2.83 29.83; 1.59 2.83 29.84; 5.71 -0.02 28.93; 2.86 4.11 28.03; 2.86 1.56 28.03; 1.44 2.83 27.93; 4.29 2.83 27.92; 0.01 1.56 27.81; 5.71 4.11 27.81; 2.86 -0.02 26.91; 4.44 2.83 26.01; 1.28 2.83 26.01; 0.01 4.26 25.90; 0.01 1.41 25.90; 1.28 -0.02 25.79; 4.44 -0.02 25.79; 2.86 2.84 24.89; 5.71 1.26 23.99; 5.71 4.41 23.99; 4.29 -0.02 23.89; 1.44 -0.02 23.88; 2.86 4.42 23.78; 2.86 1.26 23.77; 5.72 2.83 22.87; 1.59 -0.02 21.97; 4.13 -0.02 21.98; 2.86 1.41 21.86; 2.86 4.27 21.87; 4.13 2.85 21.76; 1.60 2.85 21.76; 5.71 5.64 20.86; 2.87 4.12 19.94; 2.87 1.56 19.96; 1.45 2.84 19.84; 4.28 2.85 19.86; 0.02 1.56 19.81; 0.03 4.08 19.71; 2.91 0.00 18.79; 4.43 2.77 17.90; 1.28 2.76 17.93; 5.67 4.22 17.75; 5.68 1.34 18.00; 1.30 0.00 17.64; 4.54 5.67 17.82; 2.85 2.75 16.72; 0.29 4.20 15.91; 1.53 5.55 15.83; 2.73 1.16 15.66; 2.93 4.06 6.00; 4.36 2.63 8.02; 2.91 4.06 10.04; 4.37 2.64 11.99; 2.94 4.07 13.95; 0.08 4.06 6.00; 1.51 2.63 8.02; 0.10 4.07 10.04; 1.48 2.64 12.10; 5.65 3.92 14.19; 2.93 1.21 6.00; 4.36 5.48 8.02; 2.92 1.19 10.07; 4.38 5.45 12.07; 3.02 1.27 13.93; 0.08 1.21 6.00; 1.51 5.48 8.02; 0.10 1.19 10.03; 1.49 5.47 12.12; 0.05 1.19 13.93"}, "run_times": ["structure search with the learned potential PET-MAD and D3 (97 atoms): 292 s on 16 vCPUs (AMD EPYC).", "r²SCAN+rVV10 relaxation of the stack in our DFT code (97 atoms): 462 s on 16 vCPUs (AMD EPYC).", "r²SCAN+rVV10 gating of the stack with frozen ions in our DFT code (97 atoms): 343 s on 16 vCPUs (AMD EPYC).", "r²SCAN+rVV10 gating of the stack with relaxed ions in our DFT code (97 atoms): 1,561 s on 16 vCPUs (AMD EPYC).", "r²SCAN+rVV10 dielectric response of the bulk crystal in our DFT code (14 atoms): 46 s on 16 vCPUs (AMD EPYC)."]}